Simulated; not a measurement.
{"formula": "VCu2Zn3", "space_group": "P4/mmm", "property": "relaxed structure and formation energy", "method": {"name": "r²SCAN", "program": "dft", "known_error": "On magnetic metals in our tests, it missed measured formation enthalpies by 0.08 eV per atom and volumes by 2% on average. Its competing phases and elements may have used any of our builds. Put on one zero, their energies agreed within 0.13 meV per atom in nine of ten, but about one magnetic run in fifty ended in another state."}, "notes": ["A learned potential took the relaxation's first steps, and DFT finished it. No distortion of lower symmetry was looked for, except any that an order of spins or orbitals brings, so the crystal may be unstable against one.", "In our tests the cohesive energies of 22 transition metals missed by 0.4 eV per atom on average, and a compound carries its elements' errors in proportion.", "The states at the Fermi level are averaged over about 0.1 eV.", "A label such as Zn1 counts that element's sites, in the structure's order.", "The formation energy is relative to bcc V, fcc Cu and hcp Zn.", "Our list of phases has no other structure of this formula, so none was compared."], "caution": "Some of these results are doubtful; see the notes after them.", "structure": {"cell": {"a": 2.675, "c": 10.84}, "sites": [["V", "1a", 0, 0, 0], ["Cu", "2g", 0, 0, 0.3414], ["Zn", "1d", 0.5, 0.5, 0.5], ["Zn", "2h", 0.5, 0.5, 0.181]], "relaxed_in": "r²SCAN", "before_relaxation": {"source": "a calculated one from the Alexandria database", "space_group": "P4/mmm", "cell": {"a": 2.669, "c": 11.158}, "sites": [["V", "1a", 0, 0, 0], ["Cu", "2g", 0, 0, 0.3381], ["Zn", "1d", 0.5, 0.5, 0.5], ["Zn", "2h", 0.5, 0.5, 0.1754]]}}, "values": {"formation_energy_eV_per_atom": -0.118, "energy_above_hull_meV_per_atom": 0, "cohesive_energy_eV_per_atom": 2.93, "band_gap_eV": 0.0, "states_at_fermi_level_per_eV_per_atom": 0.23, "unenhanced_sommerfeld_coefficient_mJ_per_K2_per_mol_of_atoms": 0.55, "density_g_per_cm3": 8.01, "volume_Å3_per_atom": 12.93, "magnetic_order": "antiferromagnetic", "kind_of_order_is_decided_in_this_method": true, "net_moment_μB_per_formula_unit": 0.0, "dimensions_of_bonding": 3, "is_polar": false, "nearest_neighbours_Å": {"Cu–Zn": 2.56, "V–V": 2.68}, "neighbours": {"V": "4 V at 2.68 Å and 8 Zn at 2.73 Å [cuboctahedron]", "Cu": "8 Zn (4 at 2.56 and 4 at 2.57 Å) and 4 Cu at 2.68 Å [cuboctahedron]", "Zn1": "8 Cu at 2.56 Å and 4 Zn at 2.68 Å [cuboctahedron]", "Zn2": "4 Cu at 2.57 Å, 4 Zn at 2.68 Å and 4 V at 2.73 Å [cuboctahedron]"}, "shortest_distances_of_other_pairs_Å": {"V–Cu": 3.7}, "lowest_mixture_of_other_formulas": [{"formula": "V2Zn3", "space_group": "I4/mmm", "share_of_atoms": 0.417, "formation_energy_eV_per_atom": -0.134, "structure_is_from": "Alexandria"}, {"formula": "Cu3Zn", "space_group": "I4/mmm", "share_of_atoms": 0.298, "formation_energy_eV_per_atom": -0.076, "structure_is_by_analogy": true}, {"formula": "Cu5Zn8", "space_group": "I-43m", "share_of_atoms": 0.285, "formation_energy_eV_per_atom": -0.126, "structure_is_from": "the Materials Project"}], "energy_above_that_mixture_meV_per_atom": -3}, "notes_on_the_results": {"notes": ["The hull is built from a list of measured and predicted phases of these elements, in the same method. Most of those were relaxed by a learned potential and then loosely by DFT, which in a few left the potential's cell as it was. Where a further search of such a phase's structure and magnetic order ended lower and lowers the hull, that result counts.", "Only some starts reach its moments, and DFT often gives such a metal moments that the real one lacks, so this one's may not be real."]}, "run_times": {"relaxation_and_ground_state": ["The learned potential PET-OMat, first guess at the structure, which DFT may not use (6 atoms): 10 s on 4 vCPUs (AMD EPYC).", "r²SCAN single point, 19 runs: from 6 s (6 atoms, 392 k-points, light settings) to 27 s (12 atoms, 196 k-points, spin-polarised, light settings) on 4 vCPUs, summing to 4.3 min.", "r²SCAN single point (12 atoms, 588 k-points, spin-polarised): 7 s on 16 vCPUs (AMD EPYC).", "r²SCAN relaxation, 6 runs: from 8 s (6 atoms, 1,176 k-points, 4 steps) to 15 s (6 atoms, 484 k-points, spin-polarised, 6 steps) on 16 vCPUs (AMD EPYC), summing to 75 s.", "r²SCAN single point with band energies (12 atoms, 588 k-points, bands at 149 k-points, spin-polarised): 21 s on 16 vCPUs (AMD EPYC).", "Together these used 45 vCPU-minutes."]}}